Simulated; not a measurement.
{"formula": "SrVTeO6", "space_group": "P312", "property": "band gap", "method": {"name": "HSE06, without phonons or spin–orbit coupling, but for the values that name the coupling", "program": "dft", "known_error": "In our tests on seven magnetic oxides of Ti or V, HSE06's gap was 0.9 to 2.2 eV wider than the measured one."}, "notes": ["Whether the gap is direct is judged in the zone of the magnetic cell, which is twice as large as the crystal's primitive cell and folds its bands.", "Excitations within a partly filled d shell can absorb light far below this gap.", "That is with the moments along c, and is only an estimate, since a magnet's band edges may be other states in the two methods.", "The remaining notes are on the crystal's structure and ground state.", "r²SCAN can choose the wrong magnetic order, or give one to a crystal that really has none."], "values": {"band_gap_eV": 3.0, "gap_type": "indirect", "least_direct_gap_eV": 3.06, "band_gap_with_spin_orbit_eV": 3.0, "sizes_of_the_largest_moments_within_atomic_spheres_μB": {"V": 0.8}}, "structure": {"cell": {"a": 5.165, "c": 5.351}, "sites": [["Sr", "1a", 0, 0, 0], ["V", "1d", "1/3", "2/3", 0.5], ["Te", "1f", "2/3", "1/3", 0.5], ["O", "6l", 0.388, 0.0004, 0.7026]], "relaxed_in": "r²SCAN", "starting_structure": "a calculated one, made by putting other elements into a structure from the Materials Project or the Crystallography Open Database and relaxing it with the learned potential PET-OMat"}, "ground_state": {"method": "r²SCAN", "program": "dft", "energy_above_hull_meV_per_atom": 22, "band_gap_eV": 0.86, "band_gap_with_spin_orbit_eV": 0.86, "magnetic_order": "antiferromagnetic"}, "notes_on_the_results": {"notes": ["Spin–orbit coupling doesn't change the gap in r²SCAN on this structure, and so is taken not to change HSE06's."]}, "run_times": {"this_property": ["HSE06 single point with band energies (18 atoms, 36 k-points, bands at 5 k-points, spin-polarised): 86 s on 16 vCPUs (AMD EPYC)."]}}